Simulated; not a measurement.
{"formula": "Na6TlSb4", "space_group": "C2/c", "property": "Mössbauer parameters", "of": {"nucleus": "121Sb"}, "method": {"name": "r²SCAN+rVV10", "program": "dft", "known_error": "In our tests its isomer shifts missed 16 measured ones by 0.5 mm/s on average, and its quadrupole couplings missed 83 measured ones of various elements, three of them Sb's, by 10% in the median."}, "notes": ["The parameters are for atoms at rest. Velocities are for the γ ray of 37.13 keV. The coupling is eQVzz, for the ground level's tabulated quadrupole moment Q of −543 mb (Stone, IAEA, INDC(NDS)-0833, 2021). A site's number counts its element's sites in the structure's order.", "The isomer shift is against InSb, from the density at the nucleus by a straight line that is fitted to the measured shifts of 16 sites. In our tests that line put InSb itself at +0.47 mm/s, and not at zero. How well it ranks similar crystals hasn't been tested.", "Spin–orbit coupling is left out, which can move the gradients at and beside Tl and Sb. In our tests it moved some heavy elements' by next to nothing, and Bi's in Bi₂Se₃ by over half.", "Where the asymmetry is near 1, the signs and Vzz's axis say little."], "caution": "The crystal's structure or ground state is in some doubt; see the notes after the results.", "values": {"sites": {"Sb1": {"isomer_shift_mm_per_s": 0.0, "quadrupole_coupling_mm_per_s": -12.7, "Vzz_1e21_V_per_m2": 29.0, "asymmetry": 0.17, "Vzz_axis": "towards a neighbouring Tl"}, "Sb2": {"isomer_shift_mm_per_s": -0.09, "quadrupole_coupling_mm_per_s": -11.37, "Vzz_1e21_V_per_m2": 25.9, "asymmetry": 0.81, "Vzz_axis": "towards a neighbouring Sb"}, "Sb3": {"isomer_shift_mm_per_s": -2.02, "quadrupole_coupling_mm_per_s": 18.21, "Vzz_1e21_V_per_m2": -41.5, "asymmetry": 0.4, "Vzz_axis": "at 89° to its shortest bond (to Sb)"}, "Sb4": {"isomer_shift_mm_per_s": -0.34, "quadrupole_coupling_mm_per_s": -13.35, "Vzz_1e21_V_per_m2": 30.4, "asymmetry": 0.53, "Vzz_axis": "towards a neighbouring Sb"}}, "mean_isomer_shift_mm_per_s": -0.61}, "structure": {"cell": {"a": 14.646, "b": 10.596, "c": 17.663, "beta": 113.22}, "sites": [["Na", "8f", 0.0219, 0.1199, 0.0679], ["Na", "8f", 0.077, 0.3522, 0.5973], ["Na", "8f", 0.1101, 0.3648, 0.2308], ["Na", "8f", 0.1191, 0.1146, 0.7437], ["Na", "8f", 0.1905, 0.3344, 0.0491], ["Na", "8f", 0.1929, 0.1268, 0.4003], ["Tl", "8f", 0.0856, 0.3698, 0.8288], ["Sb", "8f", 0.0851, 0.1322, 0.915], ["Sb", "8f", 0.1031, 0.3929, 0.4296], ["Sb", "8f", 0.2078, 0.0929, 0.5965], ["Sb", "8f", 0.2385, 0.117, 0.2206]], "relaxed_in": "r²SCAN+rVV10", "starting_structure": "a measured one from the Crystallography Open Database"}, "ground_state": {"method": "r²SCAN+rVV10", "program": "dft", "energy_above_hull_meV_per_atom": 61, "magnetic_order": "none"}, "notes_on_the_results": {"notes": ["By Löwdin's projections, Sb1's valence shell holds 1.71 s and 4.28 p electrons, of which the p orbital along the axis of Vzz holds 1.13 electrons, and the two across it 1.57 each on average; Sb3's valence shell holds 1.81 s and 3.61 p electrons, of which the p orbital along the axis of Vzz holds 1.56 electrons, and the two across it 1.03 each on average; Sb4's valence shell holds 1.72 s and 4.04 p electrons, of which the p orbital along the axis of Vzz holds 1.08 electrons, and the two across it 1.48 each on average. These counts move charge from anions to cations, so they compare only between sites with like neighbours, and to about 0.03 electron. In our tests such counts followed large changes of a gradient, but not always those of about 10%. In a few test crystals an s electron was worth about −19 mm/s of shift, and a p electron +1.", "The remaining notes are on the crystal's structure and ground state.", "The crystal's relaxation moved far from the starting structure.", "The ground state's bands, in r²SCAN+rVV10, touch or overlap only slightly, and that functional can close a real gap."]}, "run_times": {"this_property": ["r²SCAN+rVV10 single point with electric field gradients, 2 runs (44 atoms): 43 s (48 k-points) and 79 s (96 k-points) on 16 vCPUs (AMD EPYC).", "r²SCAN+rVV10 single point (44 atoms, 80 k-points): 81 s on 16 vCPUs (AMD EPYC).", "Together these used 54 vCPU-minutes."]}}